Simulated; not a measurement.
{"material": "KNbO₃/KSbO₃ on SrTiO₃(001)", "family": "junctions of perovskite oxides", "design": {"substrate": "SrTiO3", "face": "001", "first": "KNbO3", "second": "KSbO3"}, "junction": "KNbO₃/KSbO₃ on SrTiO₃(001)", "structure": "perovskite", "substrate": "SrTiO₃", "face": "(001)", "method": {"program": "dft", "version": "0.2.0 for most permittivities and relaxations of superlattices", "settings": "PAW at 520 eV. Each layer is relaxed in r²SCAN as a strained bulk crystal. Its band edges are those of a dielectric-dependent hybrid, which is PBE0 with its share of exact exchange set once to the inverse of the layer's electronic permittivity in r²SCAN. r²SCAN adds the shifts from a finer k-mesh and from spin–orbit coupling. The potentials at the atoms of an r²SCAN superlattice line up the two layers, whose middles are held while the interfaces relax, and the barriers are the mean of its two interfaces'."}, "check_against_measurements": {"summary": "The barrier for holes was compared with five measured junctions (Schafranek et al., 2011; Treske et al., 2015; Baniecki et al., 2017; Kim et al., 2019; Hoffmann et al., 2026), which are too few for a verdict. Two of the five are photoemission values that their authors think 0.3 and 0.4 eV too small, and two more junctions were left out since laboratories disagree. Its mean error was 0.58 eV in a value, more than the measured values' mean size of 0.34 eV, and 0.43 eV in a change between two junctions, which beats predicting no change (0.73 eV) only through one of the five. Two barriers calculated as 1.1 eV were measured as 0.16 and 0.30 eV, and one calculated as −0.54 eV as 0.15 eV. HSE06, which hadn't been chosen beforehand, did better on the same five, with 0.37 eV in a value and 0.16 eV in a change. The barrier for electrons did worse than predicting no change, with a mean error of 1.2 eV on six junctions, whose values were derived from valence offsets and gaps, or from tunnelling fits that their authors call underestimates (Kim et al., 2017 and 2019; Cho et al., 2021). Alloys and the gaps are unchecked.", "properties": {"barrier for holes": {"bar": "missed, with too few cases, an error in a change of 0.43 eV, against a bar of 0.35 and 0.73 for predicting no change, and an error in a value of 0.58 eV, against a bar of 0.17", "least_change_taken_as_resolved": "0.75 eV"}}, "failed": {"barrier for electrons": "an error in a change of 0.83 eV, against a bar of 0.13 and 0.27 for predicting no change"}}, "warnings": "An alloy is one small ordered cell, the interfaces are undoped, and the atoms don't vibrate. Whether a layer could be grown, or would relax its strain, separate or take another structure, is untested. Each bulk layer keeps a centre of inversion, so a ferroelectric is calculated unpolarised. The superlattice's free planes can polarise. In five junctions with a titanate, barring their moves in the plane changed the r²SCAN line-up by up to 0.05 eV. Relaxed in the DFT code's r²SCAN, eleven alloys' lattice constants lay from 0.1% below to 0.8% above the interpolated ones, so an alloy's strains can be out by that much. Two B cations in equal amounts are in rock-salt order, whose gap may be far from a random alloy's. The layers share an AO plane at one interface and a BO₂ plane at the other, and the barriers are the mean of the two. Those planes leave no charge even where the cations' valences differ, so any electron gas is left out.", "definitions": "The barrier for electrons is the second layer's conduction edge less the first's, and that for holes is the first's valence edge less the second's. Of the four methods, the last is the result, and the only one that the check against measurements speaks of. The substrate only sets the lattice in the plane. Strain is positive under tension, against a lattice that in an alloy is interpolated linearly between calculated ones.", "barriers_from_the_first_layer_into_the_second_eV": {"r²SCAN": {"electrons": -1.712, "holes": 0.002}, "HSE06": {"electrons": -2.021, "holes": 0.174}, "dielectric-dependent hybrid": {"electrons": -1.961, "holes": 0.37}, "that hybrid with spin–orbit coupling": {"electrons": -1.918, "holes": 0.371}}, "calculated_alignment": "staggered (type II)", "layers": [{"material": "KNbO₃", "is_an_ordered_model_of_an_alloy": false, "strains_along_the_cell_vectors_in_the_plane_percent": [-2.26, -2.26], "principal_strains_in_the_plane_percent": [-2.26, -2.26], "strain_along_the_growth_percent": 0.91, "mean_bonds_A": {"Nb–O": 1.974}, "mean_B_O_B_angles_degrees": {"in the plane": 179.7, "across the plane": 179.9}, "electronic_permittivity_r2scan": 5.63, "share_of_exact_exchange": 0.178, "orbitals_of_the_edges_r2scan": {"valence": {"O 2p": 0.999}, "conduction": {"Nb 4d": 1.0}}, "gap_eV": {"r²SCAN": 2.002, "HSE06": 2.894, "dielectric-dependent hybrid": 3.028, "that hybrid with spin–orbit coupling": 2.983}, "structure_before_relaxing_A": {"symbols": ["O", "O", "O", "O", "O", "O", "O", "O", "O", "O", "O", "O", "Nb", "Nb", "Nb", "Nb", "K", "K", "K", "K"], "cell": [[5.524, 0.0, 0.0], [0.0, 5.524, 0.0], [0.0, 0.0, 8.102603]], "positions": [[1.2429, 1.5191, -0.202594], [4.0049, 1.2429, 0.202594], [1.5191, 4.2811, -0.202594], [4.2811, 4.0049, 0.202594], [0.276161, 0.0, 2.025651], [2.485839, 2.762, 2.025651], [1.2429, 1.5191, 4.253895], [4.0049, 1.2429, 3.848708], [1.5191, 4.2811, 4.253895], [4.2811, 4.0049, 3.848708], [-0.276161, 0.0, 6.076952], [3.038161, 2.762, 6.076952], [0.0, 0.0, 0.0], [2.762, 2.762, 0.0], [0.0, 0.0, 4.051302], [2.762, 2.762, 4.051302], [2.762, 0.0, 2.025651], [0.0, 2.762, 2.025651], [2.762, 0.0, 6.076952], [0.0, 2.762, 6.076952]]}, "structure_after_relaxing_A": {"symbols": ["O", "O", "O", "O", "O", "O", "O", "O", "O", "O", "O", "O", "Nb", "Nb", "Nb", "Nb", "K", "K", "K", "K"], "cell": [[5.524, 0.0, 0.0], [0.0, 5.524, 0.0], [0.0, 0.0, 8.064634]], "positions": [[1.378053, 1.383935, 8.0637], [4.140053, 1.378065, 0.000934], [1.383947, 4.145935, 8.0637], [4.145947, 4.140065, 0.000934], [0.001094, 0.00026, 2.016159], [2.760906, 2.76226, 2.016159], [1.378053, 1.383935, 4.033251], [4.140053, 1.378065, 4.031383], [1.383947, 4.145935, 4.033251], [4.145947, 4.140065, 4.031383], [5.522906, -0.00026, 6.048476], [2.763094, 2.76174, 6.048476], [0.0, -0.0, 0.0], [2.762, 2.762, 0.0], [0.0, -0.0, 4.032317], [2.762, 2.762, 4.032317], [2.762119, 2.6e-05, 2.016159], [-0.000119, 2.762026, 2.016159], [2.761881, -2.6e-05, 6.048476], [0.000119, 2.761974, 6.048476]]}}, {"material": "KSbO₃", "is_an_ordered_model_of_an_alloy": false, "strains_along_the_cell_vectors_in_the_plane_percent": [-1.46, -1.46], "principal_strains_in_the_plane_percent": [-1.46, -1.46], "strain_along_the_growth_percent": 0.57, "mean_bonds_A": {"Sb–O": 1.968}, "mean_B_O_B_angles_degrees": {"in the plane": 174.0, "across the plane": 179.7}, "electronic_permittivity_r2scan": 4.64, "share_of_exact_exchange": 0.216, "orbitals_of_the_edges_r2scan": {"valence": {"O 2p": 1.0}, "conduction": {"O 2s": 0.139, "O 2p": 0.501, "Sb 5s": 0.352, "K 4s": 0.006}}, "gap_eV": {"r²SCAN": 0.292, "HSE06": 1.047, "dielectric-dependent hybrid": 1.437, "that hybrid with spin–orbit coupling": 1.436}, "structure_before_relaxing_A": {"symbols": ["O", "O", "O", "O", "O", "O", "O", "O", "O", "O", "O", "O", "Sb", "Sb", "Sb", "Sb", "K", "K", "K", "K"], "cell": [[5.524, 0.0, 0.0], [0.0, 5.524, 0.0], [0.0, 0.0, 7.999412]], "positions": [[1.2429, 1.5191, -0.199962], [4.0049, 1.2429, 0.199962], [1.5191, 4.2811, -0.199962], [4.2811, 4.0049, 0.199962], [0.276232, 0.0, 1.999853], [2.485768, 2.762, 1.999853], [1.5191, 1.2429, 4.199668], [4.2811, 1.5191, 3.799744], [1.2429, 4.0049, 4.199668], [4.0049, 4.2811, 3.799744], [-0.276232, 0.0, 5.999559], [3.038232, 2.762, 5.999559], [0.0, 0.0, 0.0], [2.762, 2.762, 0.0], [0.0, 0.0, 3.999706], [2.762, 2.762, 3.999706], [2.762, 0.0, 1.999853], [0.0, 2.762, 1.999853], [2.762, 0.0, 5.999559], [0.0, 2.762, 5.999559]]}, "structure_after_relaxing_A": {"symbols": ["O", "O", "O", "O", "O", "O", "O", "O", "O", "O", "O", "O", "Sb", "Sb", "Sb", "Sb", "K", "K", "K", "K"], "cell": [[5.524, 0.0, 0.0], [0.0, 5.524, 0.0], [0.0, -0.00082, 7.974141]], "positions": [[1.308418, 1.452748, 7.970635], [4.070418, 1.308431, 0.003506], [1.453582, 4.214748, 7.970635], [4.215582, 4.070431, 0.003506], [0.004821, -0.000205, 1.993535], [2.757179, 2.761795, 1.993535], [1.453582, 1.308021, 3.990576], [4.215582, 1.453158, 3.983565], [1.308418, 4.070021, 3.990576], [4.070418, 4.215158, 3.983565], [5.519179, -0.000615, 5.980606], [2.766821, 2.761385, 5.980606], [0.0, 0.0, -0.0], [2.762, 2.762, -0.0], [0.0, -0.00041, 3.987071], [2.762, 2.76159, 3.987071], [2.76215, -0.000205, 1.993535], [-0.00015, 2.761795, 1.993535], [2.76185, -0.000615, 5.980606], [0.00015, 2.761385, 5.980606]]}}], "superlattice": {"thicknesses_A": {"KNbO₃": 22.2, "KSbO₃": 25.9}, "atoms_held": [1, 3, 6, 8, 11, 14, 17, 20, 23, 26, 29, 31, 34, 36, 39, 42, 45, 48, 51, 53, 56, 59, 63, 66, 70, 73, 76, 79, 82, 85, 89, 92, 95, 98, 102, 105, 108, 111, 115, 118], "structure_before_relaxing_A": {"symbols": ["O", "O", "O", "O", "O", "O", "O", "O", "O", "O", "O", "O", "O", "O", "O", "O", "O", "O", "O", "O", "O", "O", "O", "O", "O", "O", "O", "O", "O", "O", "O", "O", "O", "Nb", "Nb", "Nb", "Nb", "Nb", "Nb", "Nb", "Nb", "Nb", "Nb", "Nb", "K", "K", "K", "K", "K", "K", "K", "K", "K", "K", "K", "O", "O", "O", "O", "O", "O", "O", "O", "O", "O", "O", "O", "O", "O", "O", "O", "O", "O", "O", "O", "O", "O", "O", "O", "O", "O", "O", "O", "O", "O", "O", "O", "O", "O", "O", "O", "O", "O", "O", "Sb", "Sb", "Sb", "Sb", "Sb", "Sb", "Sb", "Sb", "Sb", "Sb", "Sb", "Sb", "Sb", "K", "K", "K", "K", "K", "K", "K", "K", "K", "K", "K", "K", "K"], "cell": [[5.524, 0.0, 0.0], [0.0, 5.524, 0.0], [0.0, -0.002665, 48.093702]], "positions": [[1.378053, 1.38127, 48.092768], [1.378053, 1.383935, 8.0637], [1.378053, 1.383935, 16.128334], [4.140053, 1.378065, 8.065568], [4.140053, 1.378065, 16.130202], [1.383947, 4.14327, 48.092768], [1.383947, 4.145935, 8.0637], [1.383947, 4.145935, 16.128334], [4.145947, 4.140065, 8.065568], [4.145947, 4.140065, 16.130202], [0.001094, 0.00026, 2.016159], [0.001094, 0.00026, 10.080793], [0.001094, 0.00026, 18.145427], [2.760906, 2.76226, 2.016159], [2.760906, 2.76226, 10.080793], [2.760906, 2.76226, 18.145427], [1.378053, 1.383935, 4.033251], [1.378053, 1.383935, 12.097885], [1.378053, 1.383935, 20.162519], [4.140053, 1.378065, 4.031383], [4.140053, 1.378065, 12.096017], [4.140053, 1.378065, 20.160651], [1.383947, 4.145935, 4.033251], [1.383947, 4.145935, 12.097885], [1.383947, 4.145935, 20.162519], [4.145947, 4.140065, 4.031383], [4.145947, 4.140065, 12.096017], [4.145947, 4.140065, 20.160651], [5.522906, -0.00026, 6.048476], [5.522906, -0.00026, 14.11311], [2.763094, 2.76174, 6.048476], [2.763094, 2.76174, 14.11311], [2.763094, 2.76174, 22.177744], [0.0, 0.0, -0.0], [0.0, 0.0, 8.064634], [0.0, 0.0, 16.129268], [2.762, 2.762, 8.064634], [2.762, 2.762, 16.129268], [0.0, 0.0, 4.032317], [0.0, 0.0, 12.096951], [0.0, 0.0, 20.161585], [2.762, 2.762, 4.032317], [2.762, 2.762, 12.096951], [2.762, 2.762, 20.161585], [2.762119, 2.6e-05, 2.016159], [2.762119, 2.6e-05, 10.080793], [2.762119, 2.6e-05, 18.145427], [5.523881, 2.762026, 2.016159], [5.523881, 2.762026, 10.080793], [5.523881, 2.762026, 18.145427], [2.761881, -2.6e-05, 6.048476], [2.761881, -2.6e-05, 14.11311], [0.000119, 2.761974, 6.048476], [0.000119, 2.761974, 14.11311], [0.000119, 2.761974, 22.177744], [1.308418, 1.453363, 24.167773], [1.308418, 1.452543, 32.141914], [1.308418, 1.451723, 40.116055], [4.070418, 1.308226, 24.174785], [4.070418, 1.307406, 32.148926], [4.070418, 1.306586, 40.123067], [4.070418, 1.308431, 0.003506], [1.453582, 4.215363, 24.167773], [1.453582, 4.214543, 32.141914], [1.453582, 4.213723, 40.116055], [4.215582, 4.070226, 24.174785], [4.215582, 4.069406, 32.148926], [4.215582, 4.068586, 40.123067], [4.215582, 4.070431, 0.003506], [0.004821, -0.00041, 26.164814], [0.004821, -0.00123, 34.138955], [0.004821, -0.00205, 42.113096], [2.757179, 2.76159, 26.164814], [2.757179, 2.76077, 34.138955], [2.757179, 2.75995, 42.113096], [1.453582, 1.307816, 28.161855], [1.453582, 1.306996, 36.135996], [1.453582, 1.306176, 44.110137], [4.215582, 1.452953, 28.154844], [4.215582, 1.452133, 36.128985], [4.215582, 1.451313, 44.103126], [1.308418, 4.069816, 28.161855], [1.308418, 4.068996, 36.135996], [1.308418, 4.068176, 44.110137], [4.070418, 4.214953, 28.154844], [4.070418, 4.214133, 36.128985], [4.070418, 4.213313, 44.103126], [5.519179, 0.0, 22.177744], [5.519179, -0.00082, 30.151885], [5.519179, -0.00164, 38.126026], [5.519179, -0.00246, 46.100167], [2.766821, 2.76118, 30.151885], [2.766821, 2.76036, 38.126026], [2.766821, 2.75954, 46.100167], [0.0, -0.000205, 24.171279], [0.0, -0.001025, 32.14542], [0.0, -0.001845, 40.119561], [2.762, 2.761795, 24.171279], [2.762, 2.760975, 32.14542], [2.762, 2.760155, 40.119561], [2.762, 2.762, -0.0], [0.0, -0.000615, 28.15835], [0.0, -0.001435, 36.132491], [0.0, -0.002255, 44.106632], [2.762, 2.761385, 28.15835], [2.762, 2.760565, 36.132491], [2.762, 2.759745, 44.106632], [2.76215, -0.00041, 26.164814], [2.76215, -0.00123, 34.138955], [2.76215, -0.00205, 42.113096], [5.52385, 2.76159, 26.164814], [5.52385, 2.76077, 34.138955], [5.52385, 2.75995, 42.113096], [2.76185, 0.0, 22.177744], [2.76185, -0.00082, 30.151885], [2.76185, -0.00164, 38.126026], [2.76185, -0.00246, 46.100167], [0.00015, 2.76118, 30.151885], [0.00015, 2.76036, 38.126026], [0.00015, 2.75954, 46.100167]]}, "structure_after_relaxing_A": {"symbols": ["O", "O", "O", "O", "O", "O", "O", "O", "O", "O", "O", "O", "O", "O", "O", "O", "O", "O", "O", "O", "O", "O", "O", "O", "O", "O", "O", "O", "O", "O", "O", "O", "O", "Nb", "Nb", "Nb", "Nb", "Nb", "Nb", "Nb", "Nb", "Nb", "Nb", "Nb", "K", "K", "K", "K", "K", "K", "K", "K", "K", "K", "K", "O", "O", "O", "O", "O", "O", "O", "O", "O", "O", "O", "O", "O", "O", "O", "O", "O", "O", "O", "O", "O", "O", "O", "O", "O", "O", "O", "O", "O", "O", "O", "O", "O", "O", "O", "O", "O", "O", "O", "Sb", "Sb", "Sb", "Sb", "Sb", "Sb", "Sb", "Sb", "Sb", "Sb", "Sb", "Sb", "Sb", "K", "K", "K", "K", "K", "K", "K", "K", "K", "K", "K", "K", "K"], "cell": [[5.524, 0.0, 0.0], [0.0, 5.524, 0.0], [0.0, -0.002665, 48.093702]], "positions": [[1.380148, 1.380659, 48.114394], [1.378053, 1.383935, 8.0637], [1.379948, 1.38168, 16.128731], [4.140053, 1.378065, 8.065568], [4.141951, 1.379736, 16.129666], [1.384006, 4.140303, 48.114541], [1.383947, 4.145935, 8.0637], [1.38187, 4.143649, 16.128732], [4.145947, 4.140065, 8.065568], [4.143856, 4.141764, 16.129698], [-0.0002, -0.001079, 2.021176], [0.001094, 0.00026, 10.080793], [0.000331, -0.000408, 18.146926], [2.761217, 2.760584, 2.020721], [2.760906, 2.76226, 10.080793], [2.761481, 2.761564, 18.146904], [1.379443, 1.381107, 4.040474], [1.378053, 1.383935, 12.097885], [1.382349, 1.378998, 20.145309], [4.142405, 1.379445, 4.039734], [4.140053, 1.378065, 12.096017], [4.144347, 1.382017, 20.144665], [1.381246, 4.143853, 4.040228], [1.383947, 4.145935, 12.097885], [1.379381, 4.141029, 20.145321], [4.143822, 4.142284, 4.039543], [4.145947, 4.140065, 12.096017], [4.141353, 4.143993, 20.14463], [5.523249, 0.000104, 6.053378], [5.522906, -0.00026, 14.11311], [2.762681, 2.762253, 6.042019], [2.763094, 2.76174, 14.11311], [2.76227, 2.761411, 22.169797], [-0.000122, -0.000681, 0.009807], [0.0, 0.0, 8.064634], [-6.8e-05, -0.00027, 16.130079], [2.762, 2.762, 8.064634], [2.761974, 2.761729, 16.130168], [-0.000268, -0.000603, 4.033347], [0.0, 0.0, 12.096951], [-0.000164, -0.000484, 20.158783], [2.761937, 2.76159, 4.033267], [2.762, 2.762, 12.096951], [2.761791, 2.761489, 20.158825], [2.7619, -0.00053, 2.028959], [2.762119, 2.6e-05, 10.080793], [2.761941, -0.00036, 18.144168], [5.523889, 2.761566, 2.028959], [5.523881, 2.762026, 10.080793], [5.523881, 2.761663, 18.144165], [2.761722, -0.000222, 6.049823], [2.761881, -2.6e-05, 14.11311], [-0.000113, 2.76174, 6.049824], [0.000119, 2.761974, 14.11311], [-4.1e-05, 2.76122, 22.157752], [1.327434, 1.433728, 24.150764], [1.308418, 1.452543, 32.141914], [1.295404, 1.464375, 40.119855], [4.089538, 1.326427, 24.152716], [4.070418, 1.307406, 32.148926], [4.057799, 1.293182, 40.124403], [4.139486, 1.379093, 0.021148], [1.434776, 4.195698, 24.150687], [1.453582, 4.214543, 32.141914], [1.466345, 4.226535, 40.119954], [4.196776, 4.088331, 24.152675], [4.215582, 4.069406, 32.148926], [4.228879, 4.055715, 40.124386], [4.144093, 4.138713, 0.02156], [0.002081, -0.001444, 26.15954], [0.004821, -0.00123, 34.138955], [0.002556, -0.002741, 42.115521], [2.760688, 2.760547, 26.159548], [2.757179, 2.76077, 34.138955], [2.760498, 2.759239, 42.115501], [1.467572, 1.293422, 28.155022], [1.453582, 1.306996, 36.135996], [1.430819, 1.330774, 44.119331], [4.229649, 1.466333, 28.151812], [4.215582, 1.452133, 36.128985], [4.19104, 1.428044, 44.117328], [1.294616, 4.055305, 28.155118], [1.308418, 4.068996, 36.135996], [1.333527, 4.090717, 44.118792], [4.056473, 4.228515, 28.151634], [4.070418, 4.214133, 36.128985], [4.093095, 4.188594, 44.117418], [5.523027, -0.000574, 22.169794], [5.520744, -0.000921, 30.149892], [5.519179, -0.00164, 38.126026], [5.523763, -0.003031, 46.096319], [2.765289, 2.761129, 30.149891], [2.766821, 2.76036, 38.126026], [2.762943, 2.759303, 46.107335], [0.000159, -0.000997, 24.166778], [0.0, -0.001025, 32.14542], [0.000142, -0.002023, 40.119858], [2.762086, 2.761019, 24.166787], [2.762, 2.760975, 32.14542], [2.762378, 2.760014, 40.122031], [2.761952, 2.76169, 0.017141], [0.000102, -0.001172, 28.154875], [0.0, -0.001435, 36.132491], [0.000373, -0.002654, 44.104878], [2.762259, 2.760835, 28.154876], [2.762, 2.760565, 36.132491], [2.762244, 2.759432, 44.110995], [2.762213, -0.000966, 26.150183], [2.76215, -0.00123, 34.138955], [2.762299, -0.002522, 42.123982], [5.524124, 2.760979, 26.150275], [5.52385, 2.76077, 34.138955], [5.524097, 2.759272, 42.12378], [2.761888, -0.000715, 22.157778], [2.76201, -0.00098, 30.151808], [2.76185, -0.00164, 38.126026], [2.762168, -0.002999, 46.106106], [0.000152, 2.761021, 30.151838], [0.00015, 2.76036, 38.126026], [0.00016, 2.759153, 46.106171]]}}, "run_times": ["r²SCAN relaxation of a strained layer in the DFT code, 4 runs (20 atoms): 18 to 76 s each on 16 vCPUs (AMD EPYC).", "r²SCAN bands and permittivity of a strained layer in the DFT code, 2 runs (20 atoms): 67 to 104 s each on 16 vCPUs (AMD EPYC, Intel Xeon).", "r²SCAN, HSE06, dielectric-dependent hybrid and spin–orbit levels of a strained layer in the DFT code, 2 runs (20 atoms): 104 to 241 s each on 16 vCPUs (AMD EPYC, Intel Xeon).", "r²SCAN relaxation of the superlattice (120 atoms): 319 s on 16 vCPUs (Intel Xeon)."]}